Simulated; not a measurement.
{"formula": "ScPd6Pb", "space_group": "P4/mmm", "property": "electric field gradients and quadrupole couplings", "method": {"name": "r²SCAN", "program": "our DFT code", "known_error": "In our tests on 74 crystals, 83 quadrupole couplings of various elements lay typically 10% from the measured ones, and within 25% four times in five, though small ones can be far off."}, "notes": ["The gradients are for atoms at rest. Vzz is the tensor's principal value of largest size. A coupling is the size of eQVzz/h, for the isotope's tabulated quadrupole moment Q (Stone, IAEA, INDC(NDS)-0833, 2021). A site's number counts its element's sites in the structure's order.", "Spin–orbit coupling is left out, which can move the gradients at and beside Pb. In our tests it moved some heavy elements' by next to nothing, and Bi's in Bi₂Se₃ by over half.", "We haven't compared a gradient at Pb with measurement, so the known error doesn't cover it."], "caution": "Some of these results are doubtful; see the notes after them.", "structure": {"cell": {"a": 4.023, "c": 8.047}, "sites": [["Sc", "1a", 0, 0, 0], ["Pd", "1c", 0.5, 0.5, 0], ["Pd", "1d", 0.5, 0.5, 0.5], ["Pd", "4i", 0, 0.5, 0.2426], ["Pb", "1b", 0, 0, 0.5]], "relaxed_in": "r²SCAN", "starting_structure": "a calculated one from the Alexandria database"}, "values": {"sites": {"Sc": {"Vzz_1e21_V_per_m2": 0.22, "asymmetry": 0.0, "Vzz_axis": "along c", "isotope": "45Sc", "quadrupole_coupling_size_MHz": 1.16, "highest_NQR_line_MHz": 0.248}, "Pd1": {"Vzz_1e21_V_per_m2": -8.58, "asymmetry": 0.0, "isotope": "105Pd", "quadrupole_coupling_size_MHz": 137, "highest_NQR_line_MHz": 41.1}, "Pd2": {"Vzz_1e21_V_per_m2": -7.37, "asymmetry": 0.0, "isotope": "105Pd", "quadrupole_coupling_size_MHz": 118, "highest_NQR_line_MHz": 35.3}, "Pd3": {"Vzz_1e21_V_per_m2": -8.67, "asymmetry": 0.03, "isotope": "105Pd", "quadrupole_coupling_size_MHz": 138, "highest_NQR_line_MHz": 41.5}, "Pb": {"Vzz_1e21_V_per_m2": 2.93, "asymmetry": 0.0}}}, "ground_state": {"method": "r²SCAN", "program": "our DFT code", "energy_above_hull_meV_per_atom": 0, "magnetic_order": "none"}, "notes_on_the_results": {"notes": ["At Sc, a coarser mesh of k-points changes the gradient by 6%.", "The gradient at Pd1, Pd2 and Pd3 is what is left of large parts that cancel. In our repeats of gradients over 0.3 × 10²¹ V/m² that passed our other checks, our DFT code's and VASP's sizes differed by over a quarter at 3 of 36 sites of Pd and 12 of 55 of Pt.", "At Pd1, Pd2, Pd3 and Pb, a coarser mesh of k-points may change the gradient by up to a quarter, or by 0.04 × 10²¹ V/m² where it is small."]}, "run_times": {"this_property": ["Our DFT code, r²SCAN single point with electric field gradients (8 atoms, 2,800 k-points): 19 s on 16 vCPUs (Intel Xeon).", "Our DFT code, r²SCAN single point with electric field gradients (8 atoms, 1,440 k-points): 56 s on 4 vCPUs (Intel Xeon).", "Together these used 8.8 vCPU-minutes."]}}